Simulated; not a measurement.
{"formula": "FeNiIr6", "space_group": "P4/mmm", "property": "magnetic moments under pressure", "method": {"name": "r²SCAN, from cells of slightly less and more volume with the shape and atoms relaxed, at 0 K", "program": "dft", "known_error": "In our tests of r²SCAN on three strongly magnetic metals, the net moment's fall with pressure was within 12% of the measured one in two of them, but three times too small in YFe₂, and in 29 crystals whose d ln m/d ln V was 1 or more, another meta-GGA found no magnetic order in half, and typically differed by a factor of two in the rest."}, "notes": ["The values leave out spin–orbit coupling.", "The remaining notes are on the crystal's structure and ground state.", "r²SCAN puts the magnetic metals Cr, Fe and Co too low in energy beside many of their compounds, so one that has been made can seem unstable, most of all where that element is among its competing phases.", "r²SCAN can give a metal moments that are too large, or that the real one lacks, and can choose the wrong order."], "caution": "The crystal's structure or ground state is in some doubt; see the notes after the results.", "values": {"log_moment_slope_with_log_volume": 1.7, "hydrostatic_bulk_modulus_GPa": 310}, "structure": {"cell": {"a": 3.792, "c": 7.587}, "sites": [["Fe", "1a", 0, 0, 0], ["Ni", "1b", 0, 0, 0.5], ["Ir", "1c", 0.5, 0.5, 0], ["Ir", "1d", 0.5, 0.5, 0.5], ["Ir", "4i", 0, 0.5, 0.2509]], "relaxed_in": "r²SCAN", "starting_structure": "a calculated one from the Alexandria database"}, "ground_state": {"method": "r²SCAN", "program": "dft", "energy_above_hull_meV_per_atom": 77, "magnetic_order": "ferrimagnetic"}, "notes_on_the_results": {"notes": ["With 2% less and more volume (steps of 0.02 in ln V), and the shape and atoms relaxed, in the same magnetic order, the pressure changes by +6.50 and −5.91 GPa, which is a bulk modulus of 310 GPa. Each 1% of volume changes a by 0.33% and c by 0.33%.", "The integral of the spin density's size, which is 0.73 μB per atom, changes by −3.58% when squeezed and by +3.23% when stretched, so d ln m/d ln V is 1.70. The net moment changes by −0.128 and +0.113 μB per formula unit.", "The remaining notes are on the crystal's structure and ground state.", "In its magnetic order, a distortion shifts atoms by up to 0.02 Å, which is averaged out in the structure that is given."]}, "run_times": {"this_property": ["r²SCAN relaxation in a fixed cell, 6 runs (16 atoms, 400 k-points, spin-polarised): from 47 s (1 step) to 2.3 min (3 steps) on 16 vCPUs (Intel Xeon), summing to 8.4 min."]}}